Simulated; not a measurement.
{"formula": "C11H21AuCl4N2", "space_group": "Cmc2_1", "property": "Mössbauer parameters", "of": {"nucleus": "197Au"}, "method": {"name": "r²SCAN+rVV10", "program": "dft", "known_error": "Those of linear gold(I) were 11 to 38% too small, and those of square-planar gold(III) up to 1.9 mm/s off, most of all where the measured one is near zero."}, "notes": ["Spin–orbit coupling is left out, which can move the gradients at and beside Au. In our tests it moved some heavy elements' by next to nothing, and Bi's in Bi₂Se₃ by over half."], "caution": "The crystal's structure or ground state is in some doubt; see the notes after the results.", "structure": {"cell": {"a": 9.762, "b": 14.591, "c": 11.505}, "sites": [["N", "4a", 0, 0.1459, -0.0005], ["N", "4a", 0, 0.2781, 0.0858], ["H", "4a", 0, 0.0653, 0.7236], ["H", "4a", 0, 0.0619, 0.1526], ["H", "4a", 0, 0.229, 0.2624], ["H", "4a", 0, 0.2705, 0.8995], ["H", "4a", 0, 0.5035, 0.0127], ["H", "8b", 0.0913, 0.1603, 0.778], ["H", "8b", 0.0909, 0.4147, 0.9421], ["H", "8b", 0.1298, 0.3643, 0.2614], ["H", "8b", 0.13, 0.0192, 0.5102], ["H", "8b", 0.1341, 0.038, 0.3593], ["H", "8b", 0.1328, 0.4742, 0.1957], ["H", "8b", 0.2206, 0.0582, 0.9194], ["H", "8b", 0.22, 0.3807, 0.1294], ["Au", "4a", 0, 0.2942, 0.5811], ["C", "4a", 0, 0.0726, 0.9092], ["C", "4a", 0, 0.1182, 0.7905], ["C", "4a", 0, 0.1299, 0.1171], ["C", "4a", 0, 0.2125, 0.1712], ["C", "4a", 0, 0.2365, 0.9824], ["C", "4a", 0, 0.3789, 0.1089], ["C", "4a", 0, 0.4302, 0.9938], ["C", "8b", 0.1291, 0.4007, 0.1785], ["C", "8b", 0.1294, 0.0152, 0.9259], ["Cl", "8b", 0.1664, 0.3398, 0.7099], ["Cl", "8b", 0.1665, 0.2467, 0.453]], "relaxed_in": "r²SCAN+rVV10", "starting_structure": "a measured one from the Crystallography Open Database"}, "values": {"sites": {"Au": {"isomer_shift_mm_per_s": null, "quadrupole_splitting_mm_per_s": 0.84, "Vzz_1e21_V_per_m2": 7.94, "asymmetry": 0.06, "Vzz_axis": "at 90° to its shortest bond (to Cl)"}}}, "ground_state": {"method": "r²SCAN+rVV10", "program": "dft", "energy_above_hull_meV_per_atom": 132, "magnetic_order": "none"}, "notes_on_the_results": {"notes": ["The parameters are for atoms at rest. Velocities are for the γ ray of 77.3 keV. The splitting has the sign of eQVzz, for the ground level's tabulated quadrupole moment Q of +547 mb (Stone, IAEA, INDC(NDS)-0833, 2021).", "At Au the isomer shift comes out as +0.83 mm/s.", "By Löwdin's projections in the DFT code, Au's d orbitals hold 9.24 electrons, and dxy + dx²−y² − (dxz + dyz)/2 − dz² is −0.58, with z along the axis of Vzz. These counts move charge from anions to cations, so they compare only between sites with like neighbours, and to about 0.03 electron. A positive imbalance makes Vzz more positive, but uneven p orbitals, which aren't counted, often outweigh it.", "The isomer shift is against a source in Pt, from the density at the nucleus by a straight line that is fitted to the measured shifts of 12 sites. It misses those by nearly a fifth of their range, so the shift isn't given as a value.", "The remaining notes are on the crystal's structure and ground state.", "In our tests on crystals of molecules, so narrow a gap in r²SCAN+rVV10 was typically 25 to 40% narrower than HSE06's."]}, "run_times": {"this_property": ["r²SCAN+rVV10 single point with electric field gradients (78 atoms, 48 k-points): 2.4 min on 4 vCPUs (Intel Xeon).", "r²SCAN+rVV10 single point (78 atoms, 48 k-points): 60 s on 16 vCPUs (Intel Xeon).", "Together these used 25 vCPU-minutes."]}}